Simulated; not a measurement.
{"material": "amorphous Hf₆₂Y₂₃Zr₁₅ oxide", "family": "amorphous high-κ oxides", "design": {"base": "Hf", "second": "Zr", "second_percent": 15, "third": "Y", "third_percent": 23, "fourth": null, "fourth_percent": 0, "nitrogen": 0}, "nominal_atomic_percent": {"Hf": 21.49, "O": 65.34, "Y": 7.97, "Zr": 5.2}, "method": "One cell of this glass, which learned potentials quenched from the melt and DFT then relaxed. One cell's values scatter about the glass's. Springs kept the hot anions from pairing. So fast a quench leaves more disorder than a real glass has, and the composition may really crystallise or unmix. VASP then calculated the cells in r²SCAN+rVV10 at one k-point, without spin. A cell counts as relaxed if no force is over 0.15 eV/Å. A learned potential proposes how the ions follow a strain or a field, and directions in which it slides are pinned. That can leave one cell's modulus a fifth too high. The moduli are Voigt's averages, an upper bound. Neighbours are counted within 1.32 times the cation's usual distance to its three nearest anions, and their means are over the cations. The mean bond length averages each kind of bond's median. The formation energy is from the elements' crystals and molecules, whose runs had their own cutoff and k-meshes, with no correction. The electrons' responses are plain r²SCAN's. The spectrum is of independent electrons on a finer mesh, with the empty bands raised by HSE06's shift. Tauc's line is fitted where α is 30,000 to 200,000 per cm, and no gap is given where it ends well below the cells' lowest transitions. The index is at 633 nm, from ε∞ in a finite field, with that spectrum's dispersion.", "check_against_measurements": {"summary": "Against measurements on dense films and bulk glasses of oxides and oxynitrides, this method's mean error, and its root-mean-square error in a change, were: density 1% low and 5% (45 cases); Young's modulus 18% low and 21% (29 cases); index 1% high and 3% (34 cases); dielectric constant κ 3% low and 37% (76 cases); Tauc gap 13% low and 23% (31 cases, and 1 with no value). Over amorphous materials of all sorts, they were 1% high and 2% for 50 bond lengths, and 1% high and 13% for 53 coordination numbers. No formation energy or thermal conductivity was compared.", "properties": {"density": {"bar": "met", "least_change_taken_as_resolved": "12%"}, "Young's modulus": {"bar": "missed, with an error in a change of 21% (23% among films), against a bar of 11% and 64% for predicting no change", "least_change_taken_as_resolved": "26%"}, "refractive index": {"bar": "missed, with an error in a change of 4.1% among films, against a bar of 3.5% and 19% for predicting no change", "least_change_taken_as_resolved": "7%"}, "dielectric constant κ": {"bar": "missed, with an error in a change of 37% (45% among films), against a bar of 15% and 90% for predicting no change", "least_change_taken_as_resolved": "57%"}, "Tauc gap": {"bar": "missed, with an error in a change of 23%, against a bar of 9% and 39% for predicting no change", "least_change_taken_as_resolved": "26%"}, "mean bond length": {"bar": "missed, with an error in a change of 2.7% among films, against a bar of 2% and 22% for predicting no change", "least_change_taken_as_resolved": "4%"}, "mean coordination number": {"bar": "missed, with an error in a change of 13% (15% among films), against a bar of 10% and 69% for predicting no change", "least_change_taken_as_resolved": "17%"}}}, "atoms_in_the_cell": {"Hf": 22, "O": 66, "Y": 8, "Zr": 5}, "density_g_per_cm3": 8.153, "youngs_modulus_gpa": 153.303, "mean_coordination": 6.743, "mean_bond_length_angstrom": 2.172, "formation_energy_ev_per_atom": -3.768, "bulk_modulus_gpa": 141.251, "shear_modulus_gpa": 58.108, "failures": [], "structure_from_the_learned_potential": {"cubic_cell_side_angstrom": 10.81, "positions_angstrom": {"Hf": [[1.309, 4.914, 9.728], [9.131, 9.289, 4.885], [3.628, 2.512, 4.873], [6.166, 7.14, 9.641], [1.008, 3.93, 6.473], [7.993, 1.101, 7.571], [3.32, 10.753, 2.426], [9.531, 4.875, 4.165], [0.78, 7.241, 6.569], [8.6, 0.189, 0.126], [4.911, 7.187, 2.515], [6.667, 3.609, 5.637], [8.844, 8.61, 7.775], [3.125, 8.673, 4.829], [10.639, 2.032, 9.184], [3.68, 5.618, 7.451], [2.666, 7.664, 0.121], [1.083, 3.159, 1.799], [0.115, 10.351, 2.291], [4.369, 4.724, 0.212], [6.03, 2.457, 2.192], [2.784, 5.4, 3.635]], "O": [[1.76, 1.535, 8.834], [10.318, 3.207, 5.08], [1.838, 10.049, 3.736], [10.606, 9.132, 6.46], [10.237, 8.632, 3.33], [0.873, 6.464, 0.211], [0.879, 5.189, 2.946], [6.337, 4.085, 0.974], [9.507, 9.341, 1.082], [0.2, 3.407, 10.736], [7.831, 3.711, 3.661], [2.792, 3.834, 8.191], [10.201, 7.172, 8.115], [7.553, 7.128, 8.174], [8.463, 4.702, 9.822], [3.109, 5.953, 9.721], [7.565, 9.457, 3.707], [7.943, 10.138, 6.447], [3.787, 0.078, 8.85], [4.116, 0.713, 4.223], [7.467, 6.968, 0.475], [8.66, 1.805, 9.485], [5.328, 3.22, 4.031], [4.528, 1.332, 1.603], [10.746, 3.915, 8.21], [4.689, 7.055, 0.454], [8.477, 7.705, 5.839], [7.54, 1.668, 5.568], [4.564, 2.82, 10.019], [4.798, 2.425, 6.532], [2.642, 9.945, 6.393], [2.538, 3.293, 3.299], [1.498, 7.317, 4.476], [1.517, 5.744, 7.723], [7.0, 1.543, 0.514], [1.982, 2.165, 6.053], [1.58, 1.064, 1.733], [6.702, 7.072, 3.232], [10.154, 0.288, 4.333], [1.232, 8.966, 1.187], [5.578, 5.186, 9.417], [3.59, 9.784, 0.638], [2.359, 8.635, 9.193], [2.444, 4.092, 0.549], [6.187, 1.184, 8.541], [9.946, 3.466, 2.482], [7.969, 5.21, 5.6], [2.756, 4.692, 5.583], [4.389, 9.119, 3.17], [10.102, 1.187, 7.37], [4.94, 7.147, 7.853], [10.656, 0.393, 10.402], [5.482, 9.0, 9.316], [5.367, 5.071, 6.331], [9.398, 6.327, 2.559], [8.397, 10.063, 9.066], [4.338, 5.175, 2.29], [4.193, 6.816, 4.409], [6.994, 9.709, 0.842], [2.846, 7.48, 6.648], [5.071, 9.037, 5.907], [2.655, 7.058, 2.186], [9.52, 0.971, 1.914], [10.657, 5.6, 5.786], [7.612, 3.313, 7.491], [7.127, 1.156, 3.152]], "Y": [[0.854, 0.311, 6.031], [1.912, 10.588, 10.149], [6.312, 6.988, 5.703], [8.384, 4.996, 1.057], [6.82, 3.156, 9.623], [8.875, 5.261, 7.775], [5.417, 0.056, 10.493], [6.17, 10.738, 4.831]], "Zr": [[8.955, 1.911, 3.662], [3.824, 2.049, 8.309], [3.98, 9.022, 7.821], [0.55, 7.179, 2.347], [7.97, 8.347, 1.922]]}}, "structure_relaxed_by_dft": {"cubic_cell_side_angstrom": 10.78, "positions_angstrom": {"Hf": [[1.281, 4.917, 9.701], [9.122, 9.266, 4.882], [3.612, 2.503, 4.856], [6.152, 7.107, 9.612], [1.016, 3.924, 6.466], [7.971, 1.091, 7.553], [3.308, 10.713, 2.412], [9.51, 4.87, 4.151], [0.791, 7.226, 6.554], [8.565, 0.196, 0.138], [4.909, 7.163, 2.504], [6.639, 3.594, 5.614], [8.833, 8.583, 7.764], [3.123, 8.653, 4.812], [10.593, 2.042, 9.174], [3.693, 5.598, 7.448], [2.675, 7.653, 0.124], [1.075, 3.154, 1.801], [0.111, 10.332, 2.277], [4.338, 4.693, 0.204], [6.021, 2.461, 2.18], [2.778, 5.39, 3.631]], "O": [[1.733, 1.518, 8.785], [10.301, 3.19, 5.071], [1.828, 10.011, 3.722], [10.587, 9.118, 6.47], [10.193, 8.609, 3.306], [0.855, 6.451, 0.232], [0.873, 5.173, 2.934], [6.316, 4.095, 0.948], [9.488, 9.311, 1.056], [0.158, 3.426, 10.723], [7.798, 3.698, 3.649], [2.769, 3.823, 8.173], [10.189, 7.141, 8.114], [7.527, 7.108, 8.123], [8.415, 4.716, 9.762], [3.084, 5.938, 9.709], [7.546, 9.417, 3.712], [7.917, 10.088, 6.438], [3.768, 0.068, 8.832], [4.077, 0.69, 4.223], [7.453, 6.95, 0.472], [8.622, 1.806, 9.463], [5.304, 3.211, 4.012], [4.506, 1.334, 1.608], [10.718, 3.911, 8.196], [4.692, 7.03, 0.448], [8.513, 7.655, 5.824], [7.534, 1.653, 5.541], [4.531, 2.799, 9.988], [4.802, 2.425, 6.504], [2.632, 9.915, 6.377], [2.521, 3.279, 3.291], [1.493, 7.293, 4.464], [1.524, 5.729, 7.698], [6.97, 1.559, 0.508], [1.998, 2.159, 6.064], [1.577, 1.064, 1.733], [6.697, 7.035, 3.234], [10.137, 0.287, 4.325], [1.232, 8.949, 1.177], [5.509, 5.162, 9.34], [3.577, 9.729, 0.625], [2.344, 8.597, 9.156], [2.422, 4.063, 0.537], [6.157, 1.173, 8.507], [9.911, 3.458, 2.487], [7.944, 5.192, 5.574], [2.768, 4.667, 5.57], [4.393, 9.09, 3.151], [10.063, 1.194, 7.355], [4.937, 7.139, 7.832], [10.625, 0.417, 10.41], [5.484, 8.969, 9.301], [5.36, 5.066, 6.31], [9.368, 6.308, 2.549], [8.382, 10.041, 9.05], [4.315, 5.149, 2.275], [4.185, 6.799, 4.389], [6.974, 9.69, 0.866], [2.857, 7.453, 6.621], [5.061, 9.018, 5.886], [2.66, 7.044, 2.176], [9.474, 0.968, 1.919], [10.627, 5.582, 5.779], [7.598, 3.294, 7.455], [7.095, 1.15, 3.14]], "Y": [[0.854, 0.322, 6.031], [1.886, 10.544, 10.108], [6.315, 6.982, 5.689], [8.377, 4.968, 1.037], [6.784, 3.16, 9.569], [8.859, 5.257, 7.715], [5.4, 0.06, 10.465], [6.144, 10.708, 4.806]], "Zr": [[8.926, 1.906, 3.675], [3.796, 2.034, 8.268], [3.979, 8.998, 7.795], [0.55, 7.165, 2.326], [7.971, 8.315, 1.931]]}}, "run_times": ["melt and quench on the learned potential PET-MAD-S 1.6 (with VASP's single points, to correct its pressure), 6 runs (98 to 104 atoms): 5,106 to 13,746 s each on 4 vCPUs (AMD EPYC, Intel Xeon).", "r²SCAN+rVV10 relaxation in VASP, 6 runs (98 to 104 atoms): 278 to 413 s each on 16 vCPUs (AMD EPYC, Intel Xeon).", "r²SCAN response to a field in VASP, 4 runs (98 to 101 atoms): 1,127 to 1,683 s each on 16 vCPUs (AMD EPYC, Intel Xeon).", "r²SCAN+rVV10 force constants in VASP, 4 runs (98 to 101 atoms): 538 to 784 s each on 16 vCPUs (AMD EPYC, Intel Xeon).", "r²SCAN+rVV10 elastic constants in VASP, 6 runs (98 to 104 atoms): 872 to 1,500 s each on 16 vCPUs (AMD EPYC, Intel Xeon).", "HSE06 levels in VASP, 4 runs (98 to 101 atoms): 173 to 401 s each on 16 vCPUs (AMD EPYC, Intel Xeon).", "r²SCAN optical spectrum in VASP, 4 runs (98 to 101 atoms): 646 to 972 s each on 16 vCPUs (AMD EPYC, Intel Xeon)."]}